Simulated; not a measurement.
{"formula": "Y3MgRhPt2Zn2", "space_group": "Amm2", "property": "optical response and colour of a metal", "method": {"name": "r²SCAN", "program": "dft", "known_error": "In our tests on 21 metals, its reflectance near 633 nm missed the measured one by 4 percentage points in the median, but by 19 to 28 in copper, TiN and AuAl₂, and in an earlier test by 38 in VN."}, "notes": ["The spectrum is that of independent particles, without local fields or spin–orbit coupling. The free electrons' damping isn't calculated, but taken as 0.1 eV. The transitions between bands are smeared by 0.1 eV, and their lifetimes, which would smooth peaks and dips, are left out.", "A reflectance is a flat surface's at normal incidence, and the colour is that of its mirror reflection in daylight. They and ε are means over polarisations. The film is free-standing and has that mean ε, and the sunlight is AM1.5G. The sphere is far smaller than the wavelength, and a value for a range is a mean over photon energy. The dip is the lowest clear local minimum from 390 to 750 nm, and its place is only rough.", "The lowest plasmon is taken as the first energy at which ε₁ rises through zero with an ε₂ under 2, or under 5 if that zero is sharp. The strongest peak of energy loss can lie far higher. Over 8 eV ε₁ often grazes zero, so the plasmon can be many eV wide, and another zero could have counted. Its energy hasn't been tested against measurement."], "structure": {"cell": {"a": 3.882, "b": 12.635, "c": 7.282}, "sites": [["Y", "2a", 0, 0, 0], ["Y", "4d", 0, 0.2119, 0.4142], ["Mg", "2b", 0.5, 0, 0.3777], ["Rh", "2a", 0, 0, 0.6278], ["Pt", "4e", 0.5, 0.1625, 0.1198], ["Zn", "4e", 0.5, 0.125, 0.7285]], "relaxed_in": "r²SCAN", "starting_structure": "a calculated one from the Open Quantum Materials Database"}, "values": {"unscreened_plasma_energy_of_free_electrons_eV": 3.28, "least_unscreened_plasma_energy_over_polarisations_eV": 2.82, "polarisation_of_plasmon_and_onset": "along a", "lowest_plasmon_eV": 13.35, "interband_onset_eV": null, "reflectance_percent": {"450 nm": 46, "550 nm": 45, "633 nm": 61, "650 nm": 62}, "permittivity_at_633_nm": {"ε1": -7.5, "ε2": 14}, "dip_in_reflectance": {"wavelength_nm": 520, "reflectance_percent": 42}, "interband_ε2": {"0.5 eV": 103, "0.75 eV": 58, "1 eV": 35, "1.25 eV": 31, "1.5 eV": 21, "2 eV": 12, "3 eV": 12, "5 eV": 6.7}, "plasmonic_quality_−ε1/ε2_at_633_nm": 0.55, "colour_CIELAB": {"L*": 75, "a*": 12, "b*": 3, "C*": 12}, "sunlight_absorbed_by_an_opaque_piece_percent": 39, "daylight_through_a_10_nm_film_percent": 38, "width_of_hyperbolic_range_eV": 0.0, "absorption_of_a_small_sphere_in_water_um2_per_um3": {"400 to 700 nm": 20, "700 to 1350 nm": 5.4}, "mean_interband_ε2_from_800_to_2500_nm": 44}, "ground_state": {"method": "r²SCAN", "program": "dft", "energy_above_hull_meV_per_atom": 8, "magnetic_order": "none"}, "notes_on_the_results": {"notes": ["The free electrons' plasma energy is 3.28 eV (3.9 along a, 3.0 along b and 2.8 along c). The plasmon is given for light polarised along a, where the crystal conducts best. That polarisation's ε₁ first rises through zero at 2.62 eV, but with an ε₂ of 10 that is too damped to count as a plasmon. The lowest zero that is sharp, or has little loss, is the plasmon at 13.35 eV.", "Up to 8 eV, the mean ε₂ of the transitions between bands has a local peak of 13 at 2.8 eV. For light polarised along a, the ε₂ of the transitions between bands is already over 1 at 0.3 eV, the lowest energy that is looked at, so no onset is given. A clear window, in which it stays under 1 just above the plasmon, is looked for only where the plasmon lies under 5 eV.", "At 633 nm, depending on the polarisation, it reflects 63% along a, 63% along b and 58% along c, a contrast of 5 points.", "Between 0.5 and 5 eV, a small sphere of it in water absorbs with its most prominent peak at 2.22 eV, where its cross-section for each volume is 25 μm² per μm³ and ε is −3.0 + 9.0i for the polarisation that absorbs most. By 5 eV that cross-section has risen further, to 75. The sphere's plasmon needs ε₁ near −3.5 and a small ε₂.", "From 2.28 eV to 2.61 eV, ε₁ is negative for one polarisation and positive for another, and that is the widest of several such stretches. But to count as hyperbolic it has to be larger in size than ε₂ in both, and no such range is 0.05 eV wide. Within that stretch it comes nearest at 2.35 eV, where ε is −1.7 + 10i along a, 0.20 + 9.8i along b and 1.8 + 9.7i along c."]}, "run_times": {"this_property": ["r²SCAN single point with independent-particle optics (9 atoms, 360 k-points, 180-point k-mesh for the optics, 144 bands, k·p interpolation between the k-points): 1.9 min on 4 vCPUs (AMD EPYC)."]}}